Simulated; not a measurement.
{"formula": "CsPuCl4", "space_group": "P2_1/c", "property": "refractive index and optical absorption", "method": {"name": "r²SCAN+rVV10 by independent particles, moved to HSE06's gap, without excitons, local fields, phonons or spin–orbit coupling", "program": "dft", "known_error": "We have no test on magnets, and in our tests on 54 other crystals with direct gaps over 1.2 eV, it missed the refractive index measured below the gap by 3% on average."}, "notes": ["Spin–orbit coupling, which is left out, splits a partly filled f shell, and may change the gap and this spectrum markedly.", "The onsets share the error of HSE06's gap. We have no test on such magnets, and in our tests on four magnetic dioxides of actinides HSE06 missed the measured gap by 0.3 eV on average.", "The remaining notes are on the crystal's structure and ground state.", "A partly filled 5f shell has several states in r²SCAN, and a calculation can end in one that is up to 0.1 eV per atom above the lowest, with another gap and another ranking of the magnetic orders.", "r²SCAN puts the filled 5f levels of plutonium too high and the empty ones too low, so the real gap may be much wider than r²SCAN's, as it was by 1.5 to 2 eV in our tests of three dioxides.", "With spin–orbit coupling a gap in r²SCAN+rVV10 is usually too narrow, so it needn't be nearer the real one than the gap without.", "r²SCAN+rVV10 can choose the wrong magnetic order, or give one to a crystal that really has none."], "caution": "Some of these results are doubtful; see the notes after them.", "values": {"refractive_index_at_long_wavelengths": 1.68, "electronic_permittivity": 2.81, "refractive_index_at_589_nm": 1.7, "refractive_index_at_589_nm_by_polarisation": {"perpendicular to the ab plane": 1.68, "along b": 1.71, "along a": 1.72}, "birefringence_at_long_wavelengths": 0.044, "birefringence_at_589_nm": 0.044, "abbe_number": 39, "onset_of_direct_absorption_at_1_per_μm_eV": 3.49, "onset_above_band_gap_eV": 0.15, "onset_of_direct_absorption_at_10_per_μm_eV": 6.05, "direct_absorption_at_589_nm_per_μm": 0, "efficiency_of_an_ideal_solar_cell_0.5_μm_thick_by_direct_absorption_percent": 1.3}, "structure": {"cell": {"a": 8.285, "b": 7.479, "c": 6.47, "beta": 85.61}, "sites": [["Cs", "2a", 0, 0, 0], ["Pu", "2d", 0.5, 0, 0.5], ["Cl", "4e", 0.1953, 0.0987, 0.4718], ["Cl", "4e", 0.3997, 0.6658, 0.3667]], "relaxed_in": "r²SCAN+rVV10", "starting_structure": "a calculated one from the Alexandria database"}, "ground_state": {"method": "r²SCAN+rVV10", "program": "dft", "energy_above_hull_meV_per_atom": 50, "magnetic_order": "ferromagnetic", "kind_of_order_is_decided_in_this_method": false}, "notes_on_the_results": {"notes": ["Every transition is moved up by 2.42 eV, which makes the least direct gap 3.35 eV, as in HSE06. That is also its band gap, to within 0.02 eV.", "The transition across r²SCAN+rVV10's least direct gap, at Γ, is forbidden or nearly so: its Kane energy 2|p|²/m is under 0.01 eV. No transition at that point up to 3.0 eV higher has a mean Kane energy of 1 eV.", "Some polarisation reaches 1 per μm at 3.46 eV, and at 4.01 eV all of them do, a spread of 0.55 eV. The first polarisation lies at 11° from c and the last at 27° from a, 79° apart. In between, the strongest absorption falls back to 0.53 per μm, at 3.97 eV.", "Up to 10 eV, the mean ε₂, smoothed by 0.1 eV, has peaks of 0.23 at 3.7 eV, 1.5 at 6.6 eV and 0.99 at 7.7 eV.", "The shift exceeds the gap that it corrects, so the strength of the absorption near the edge is uncertain. Where that absorption is strong, the index is uncertain too, even at long wavelengths. In a magnet one shift for all transitions is crude, and those within an ion's own shell, which colour many such crystals, are missing. With Pu, spin–orbit coupling could lower the edge by anything from almost nothing to about 1.2 eV, and no value from this spectrum is corrected for that. If p, d or f levels of Pu form a band edge, spin–orbit coupling mixes them, which can brighten a weak or forbidden transition, though not one that parity forbids, and can shrink the spread between polarisations. r²SCAN+rVV10 misplaces the f levels of Pu, so the transitions from or to them are unreliable.", "The remaining notes are on the crystal's structure and ground state.", "The ground state's moments on plutonium are the spins alone, without the orbital moments that spin–orbit coupling brings. The real moments on plutonium, and their order, may be quite different, or they may vanish.", "The magnetic order is undecided, since the lowest states are too close to rank with confidence."]}, "run_times": {"this_property": ["HSE06 single point with band energies, 2 runs (12 atoms, 24 k-points, bands at 5 k-points, spin-polarised): 8.2 to 14 min each on 16 vCPUs (Intel Xeon).", "PBEsol+U single point, 2 runs (12 atoms, 8 k-points, spin-polarised): 15 to 35 s each on 4 vCPUs (Intel Xeon).", "PBEsol+U search for the lowest filling of the orbitals (12 atoms, 8 k-points, spin-polarised, light settings): 59 s on 4 vCPUs (Intel Xeon).", "r²SCAN+rVV10 single point with independent-particle optics, 2 runs (12 atoms, 96 k-points, spin-polarised): 69 s (1 k-point for the optics, 45 empty bands) and 6.2 min (93 empty bands, k·p interpolation between the k-points) on 16 vCPUs (AMD EPYC).", "Together these used 8.1 vCPU-hours."]}}